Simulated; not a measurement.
{"material": "amorphous BeGeO₃ on GaN", "family": "amorphous insulators on GaN and silicon carbide", "design": {"channel": "GaN", "host": "Be", "guest": "Ge", "share": 0.5, "nitrogen": 0}, "what": "one periodic stack of amorphous BeGeO₃ and GaN(0001), with two interfaces", "formula": "Be27Ga120Ge27H18N120O90", "method": "Quenched from the melt with the learned potential PET-MAD, and partly relaxed in r²SCAN with the channel's inner planes held. The barriers use this stack's line-up, HSE06 edges for the channel, and dielectric-dependent PBE0 edges for the vibrating glass. The channel is two mirrored halves, whose backs are capped with hydrogen and face each other across a gap.", "check_against_measurements": {"summary": "Barriers for holes were compared with 18 photoemission values from three groups, mostly of simple oxides on GaN. A change of insulator within one group's values was 0.63 eV off, against 1.03 eV for predicting no change, but among the metal oxides alone it was hardly better than predicting no change. Barriers for electrons failed the same check (1.6 eV off, no better than no change), and oxynitrides, the interface's own dipole and the other properties are unchecked.", "properties": {"barrier for holes": {"bar": "missed, with an error in a change of 0.63 eV, where 0.5 was allowed and predicting no change gives 1.03", "least_change_taken_as_resolved": "0.65 eV"}}, "failed": {"barrier for electrons": "an error in a change of 1.63 eV, against a bar of 0.50 and 1.60 for predicting no change"}}, "known_limit": "Against 12 measured cases on GaN and SiC, ten of this method's conduction edges were within about 0.8 eV, as often high as low. MgO's was about 3 eV too low, and that of an oxide of Al and Ti 1.5 eV too high. So a change in the barrier for electrons between insulators was no better than predicting none.", "caveats": ["By our own rule, a cell is partly crystallised if its cations' strongest Bragg peak is over half a perfect crystal's. Glassy ones have 0.15 to 0.4 of it, and some lie between.", "The hybrid's gaps of these glasses can miss those of real films by about 2 eV either way. Silica's is 9.9 eV against a measured 8.9 (Afanas'ev and Stesmans, 2000), and MgO's barriers on GaN are 2.3 eV for holes and 0.1 for electrons, against a measured 1.2 and 2.8 (Supardan and colleagues, 2019)."], "quench_ps": 13.8, "partly_crystallised": false, "strongest_bragg_peak_of_the_cations": 0.179, "barriers_ev": {"electrons": 1.234, "holes": 2.451}, "r2scan_gap_at_one_k_point_ev": 2.293, "largest_force_left_ev_angstrom": 0.062, "structure_from_learned_potential": {"lattice_angstrom": [[9.567, 5.524, 0.0], [-9.567, 5.524, 0.0], [0.0, 0.0, 47.478]], "sites_fractional": [["Ga", 0.0036, 0.4993, 0.5908], ["Ga", 0.1623, 0.8232, 0.5912], ["Ga", 0.0038, 0.0023, 0.5886], ["Ga", 0.1709, 0.3379, 0.5912], ["Ga", 0.3364, 0.6638, 0.5901], ["Ga", 0.3351, 0.1624, 0.5899], ["Ga", 0.5, 0.5, 0.5926], ["Ga", 0.6736, 0.8348, 0.5888], ["Ga", 0.4959, 0.9911, 0.5899], ["Ga", 0.6704, 0.335, 0.5916], ["Ga", 0.8302, 0.6672, 0.5931], ["Ga", 0.8389, 0.169, 0.5908], ["N", 0.1691, 0.6633, 0.5768], ["N", 0.3292, 0.9933, 0.577], ["N", 0.1722, 0.1706, 0.5776], ["N", 0.3355, 0.4988, 0.5763], ["N", 0.5045, 0.8313, 0.5769], ["N", 0.5012, 0.3316, 0.5784], ["N", 0.6646, 0.664, 0.577], ["N", 0.8388, 0.0047, 0.5762], ["N", 0.6667, 0.1626, 0.5788], ["N", 0.8371, 0.5026, 0.5784], ["N", 0.9998, 0.8326, 0.5779], ["N", 0.0014, 0.3335, 0.5771], ["Ga", 0.167, 0.6661, 0.5361], ["Ga", 0.3323, 0.9987, 0.5361], ["Ga", 0.1679, 0.1681, 0.5362], ["Ga", 0.334, 0.4999, 0.5362], ["Ga", 0.5004, 0.8327, 0.5359], ["Ga", 0.5004, 0.3339, 0.5368], ["Ga", 0.6661, 0.6655, 0.5364], ["Ga", 0.8339, 0.001, 0.5355], ["Ga", 0.6669, 0.1662, 0.5369], ["Ga", 0.834, 0.5009, 0.537], ["Ga", 0.9995, 0.8323, 0.5366], ["Ga", 0.0005, 0.3336, 0.5362], ["N", 0.0, 0.5, 0.5228], ["N", 0.1667, 0.8333, 0.5228], ["N", 0.0, 0.0, 0.5228], ["N", 0.1667, 0.3333, 0.5228], ["N", 0.3333, 0.6667, 0.5228], ["N", 0.3333, 0.1667, 0.5228], ["N", 0.5, 0.5, 0.5228], ["N", 0.6667, 0.8333, 0.5228], ["N", 0.5, 0.0, 0.5228], ["N", 0.6667, 0.3333, 0.5228], ["N", 0.8333, 0.6667, 0.5228], ["N", 0.8333, 0.1667, 0.5228], ["Ga", 0.0, 0.5, 0.4816], ["Ga", 0.1667, 0.8333, 0.4816], ["Ga", 0.0, 0.0, 0.4816], ["Ga", 0.1667, 0.3333, 0.4816], ["Ga", 0.3333, 0.6667, 0.4816], ["Ga", 0.3333, 0.1667, 0.4816], ["Ga", 0.5, 0.5, 0.4816], ["Ga", 0.6667, 0.8333, 0.4816], ["Ga", 0.5, 0.0, 0.4816], ["Ga", 0.6667, 0.3333, 0.4816], ["Ga", 0.8333, 0.6667, 0.4816], ["Ga", 0.8333, 0.1667, 0.4816], ["N", 0.1667, 0.6667, 0.4681], ["N", 0.3333, 1.0, 0.4681], ["N", 0.1667, 0.1667, 0.4681], ["N", 0.3333, 0.5, 0.4681], ["N", 0.5, 0.8333, 0.4681], ["N", 0.5, 0.3333, 0.4681], ["N", 0.6667, 0.6667, 0.4681], ["N", 0.8333, 1.0, 0.4681], ["N", 0.6667, 0.1667, 0.4681], ["N", 0.8333, 0.5, 0.4681], ["N", 0.0, 0.8333, 0.4681], ["N", 1.0, 0.3333, 0.4681], ["Ga", 0.1667, 0.6667, 0.4269], ["Ga", 0.3333, 1.0, 0.4269], ["Ga", 0.1667, 0.1667, 0.4269], ["Ga", 0.3333, 0.5, 0.4269], ["Ga", 0.5, 0.8333, 0.4269], ["Ga", 0.5, 0.3333, 0.4269], ["Ga", 0.6667, 0.6667, 0.4269], ["Ga", 0.8333, 1.0, 0.4269], ["Ga", 0.6667, 0.1667, 0.4269], ["Ga", 0.8333, 0.5, 0.4269], ["Ga", 0.0, 0.8333, 0.4269], ["Ga", 1.0, 0.3333, 0.4269], ["N", 0.0, 0.5, 0.4134], ["N", 0.1667, 0.8333, 0.4134], ["N", 0.0, 0.0, 0.4134], ["N", 0.1667, 0.3333, 0.4134], ["N", 0.3333, 0.6667, 0.4134], ["N", 0.3333, 0.1667, 0.4134], ["N", 0.5, 0.5, 0.4134], ["N", 0.6667, 0.8333, 0.4134], ["N", 0.5, 0.0, 0.4134], ["N", 0.6667, 0.3333, 0.4134], ["N", 0.8333, 0.6667, 0.4134], ["N", 0.8333, 0.1667, 0.4134], ["Ga", 0.0, 0.5, 0.3722], ["Ga", 0.1667, 0.8333, 0.3722], ["Ga", 0.0, 0.0, 0.3722], ["Ga", 0.1667, 0.3333, 0.3722], ["Ga", 0.3333, 0.6667, 0.3722], ["Ga", 0.3333, 0.1667, 0.3722], ["Ga", 0.5, 0.5, 0.3722], ["Ga", 0.6667, 0.8333, 0.3722], ["Ga", 0.5, 0.0, 0.3722], ["Ga", 0.6667, 0.3333, 0.3722], ["Ga", 0.8333, 0.6667, 0.3722], ["Ga", 0.8333, 0.1667, 0.3722], ["N", 0.1667, 0.6667, 0.3587], ["N", 0.3333, 1.0, 0.3587], ["N", 0.1667, 0.1667, 0.3587], ["N", 0.3333, 0.5, 0.3587], ["N", 0.5, 0.8333, 0.3587], ["N", 0.5, 0.3333, 0.3587], ["N", 0.6667, 0.6667, 0.3587], ["N", 0.8333, 1.0, 0.3587], ["N", 0.6667, 0.1667, 0.3587], ["N", 0.8333, 0.5, 0.3587], ["N", 0.0, 0.8333, 0.3587], ["N", 1.0, 0.3333, 0.3587], ["H", 0.3333, 1.0, 0.3372], ["H", 0.1667, 0.1667, 0.3372], ["H", 0.3333, 0.5, 0.3372], ["H", 0.5, 0.8333, 0.3372], ["H", 0.6667, 0.6667, 0.3372], ["H", 0.6667, 0.1667, 0.3372], ["H", 0.8333, 0.5, 0.3372], ["H", 0.0, 0.8333, 0.3372], ["H", 1.0, 0.3333, 0.3372], ["Ga", 0.0044, 0.4987, 0.9947], ["Ga", 0.1581, 0.8289, 0.0006], ["Ga", 0.9968, 0.0044, 0.0021], ["Ga", 0.1674, 0.3335, 0.0022], ["Ga", 0.3282, 0.6633, 0.9996], ["Ga", 0.3307, 0.1665, 0.0015], ["Ga", 0.4968, 0.5037, 0.9996], ["Ga", 0.6636, 0.8388, 0.999], ["Ga", 0.497, 0.0019, 0.0016], ["Ga", 0.6693, 0.3415, 0.9997], ["Ga", 0.8289, 0.6762, 0.9966], ["Ga", 0.8279, 0.1674, 0.9996], ["N", 0.162, 0.6634, 0.0128], ["N", 0.3272, 0.9957, 0.0137], ["N", 0.1657, 0.1658, 0.015], ["N", 0.3322, 0.5001, 0.0146], ["N", 0.4946, 0.8329, 0.0129], ["N", 0.4993, 0.3364, 0.0129], ["N", 0.6626, 0.6705, 0.0133], ["N", 0.8293, 0.0034, 0.0144], ["N", 0.6631, 0.172, 0.0138], ["N", 0.8403, 0.5097, 0.0105], ["N", 0.9944, 0.8352, 0.0132], ["N", 0.9976, 0.3329, 0.0127], ["Ga", 0.1655, 0.665, 0.0539], ["Ga", 0.3322, 0.9988, 0.0549], ["Ga", 0.1665, 0.1664, 0.0555], ["Ga", 0.334, 0.5004, 0.055], ["Ga", 0.4995, 0.8325, 0.0543], ["Ga", 0.5005, 0.3344, 0.0543], ["Ga", 0.6667, 0.6674, 0.0541], ["Ga", 0.8323, 0.0004, 0.0549], ["Ga", 0.6668, 0.168, 0.0547], ["Ga", 0.8361, 0.5027, 0.0529], ["Ga", 0.9984, 0.8328, 0.0544], ["Ga", 0.9993, 0.3339, 0.054], ["N", 0.0, 0.5, 0.0682], ["N", 0.1667, 0.8333, 0.0682], ["N", 0.0, 0.0, 0.0682], ["N", 0.1667, 0.3333, 0.0682], ["N", 0.3333, 0.6667, 0.0682], ["N", 0.3333, 0.1667, 0.0682], ["N", 0.5, 0.5, 0.0682], ["N", 0.6667, 0.8333, 0.0682], ["N", 0.5, 0.0, 0.0682], ["N", 0.6667, 0.3333, 0.0682], ["N", 0.8333, 0.6667, 0.0682], ["N", 0.8333, 0.1667, 0.0682], ["Ga", 0.0, 0.5, 0.1094], ["Ga", 0.1667, 0.8333, 0.1094], ["Ga", 0.0, 0.0, 0.1094], ["Ga", 0.1667, 0.3333, 0.1094], ["Ga", 0.3333, 0.6667, 0.1094], ["Ga", 0.3333, 0.1667, 0.1094], ["Ga", 0.5, 0.5, 0.1094], ["Ga", 0.6667, 0.8333, 0.1094], ["Ga", 0.5, 0.0, 0.1094], ["Ga", 0.6667, 0.3333, 0.1094], ["Ga", 0.8333, 0.6667, 0.1094], ["Ga", 0.8333, 0.1667, 0.1094], ["N", 0.1667, 0.6667, 0.1229], ["N", 0.3333, 1.0, 0.1229], ["N", 0.1667, 0.1667, 0.1229], ["N", 0.3333, 0.5, 0.1229], ["N", 0.5, 0.8333, 0.1229], ["N", 0.5, 0.3333, 0.1229], ["N", 0.6667, 0.6667, 0.1229], ["N", 0.8333, 1.0, 0.1229], ["N", 0.6667, 0.1667, 0.1229], ["N", 0.8333, 0.5, 0.1229], ["N", 0.0, 0.8333, 0.1229], ["N", 1.0, 0.3333, 0.1229], ["Ga", 0.1667, 0.6667, 0.1641], ["Ga", 0.3333, 1.0, 0.1641], ["Ga", 0.1667, 0.1667, 0.1641], ["Ga", 0.3333, 0.5, 0.1641], ["Ga", 0.5, 0.8333, 0.1641], ["Ga", 0.5, 0.3333, 0.1641], ["Ga", 0.6667, 0.6667, 0.1641], ["Ga", 0.8333, 1.0, 0.1641], ["Ga", 0.6667, 0.1667, 0.1641], ["Ga", 0.8333, 0.5, 0.1641], ["Ga", 0.0, 0.8333, 0.1641], ["Ga", 1.0, 0.3333, 0.1641], ["N", 0.0, 0.5, 0.1776], ["N", 0.1667, 0.8333, 0.1776], ["N", 0.0, 0.0, 0.1776], ["N", 0.1667, 0.3333, 0.1776], ["N", 0.3333, 0.6667, 0.1776], ["N", 0.3333, 0.1667, 0.1776], ["N", 0.5, 0.5, 0.1776], ["N", 0.6667, 0.8333, 0.1776], ["N", 0.5, 0.0, 0.1776], ["N", 0.6667, 0.3333, 0.1776], ["N", 0.8333, 0.6667, 0.1776], ["N", 0.8333, 0.1667, 0.1776], ["Ga", 0.0, 0.5, 0.2188], ["Ga", 0.1667, 0.8333, 0.2188], ["Ga", 0.0, 0.0, 0.2188], ["Ga", 0.1667, 0.3333, 0.2188], ["Ga", 0.3333, 0.6667, 0.2188], ["Ga", 0.3333, 0.1667, 0.2188], ["Ga", 0.5, 0.5, 0.2188], ["Ga", 0.6667, 0.8333, 0.2188], ["Ga", 0.5, 0.0, 0.2188], ["Ga", 0.6667, 0.3333, 0.2188], ["Ga", 0.8333, 0.6667, 0.2188], ["Ga", 0.8333, 0.1667, 0.2188], ["N", 0.1667, 0.6667, 0.2323], ["N", 0.3333, 1.0, 0.2323], ["N", 0.1667, 0.1667, 0.2323], ["N", 0.3333, 0.5, 0.2323], ["N", 0.5, 0.8333, 0.2323], ["N", 0.5, 0.3333, 0.2323], ["N", 0.6667, 0.6667, 0.2323], ["N", 0.8333, 1.0, 0.2323], ["N", 0.6667, 0.1667, 0.2323], ["N", 0.8333, 0.5, 0.2323], ["N", 0.0, 0.8333, 0.2323], ["N", 1.0, 0.3333, 0.2323], ["H", 0.3333, 1.0, 0.2538], ["H", 0.1667, 0.1667, 0.2538], ["H", 0.3333, 0.5, 0.2538], ["H", 0.5, 0.8333, 0.2538], ["H", 0.6667, 0.6667, 0.2538], ["H", 0.6667, 0.1667, 0.2538], ["H", 0.8333, 0.5, 0.2538], ["H", 0.0, 0.8333, 0.2538], ["H", 1.0, 0.3333, 0.2538], ["O", 0.3135, 0.1048, 0.6295], ["Be", 0.9518, 0.6004, 0.7017], ["Ge", 0.1206, 0.1778, 0.7905], ["Be", 0.6474, 0.5788, 0.9483], ["O", 0.3263, 0.7096, 0.7908], ["O", 0.3181, 0.1375, 0.9632], ["O", 0.5122, 0.0227, 0.962], ["O", 0.8023, 0.1161, 0.7439], ["Be", 0.4399, 0.81, 0.813], ["Be", 0.0292, 0.3455, 0.6422], ["O", 0.1203, 0.6601, 0.6864], ["O", 0.6374, 0.0179, 0.9149], ["O", 0.913, 0.3733, 0.7746], ["O", 0.125, 0.7717, 0.629], ["Ge", 0.4831, 0.5838, 0.8377], ["Be", 0.3274, 0.5091, 0.6395], ["O", 0.9397, 0.7294, 0.7115], ["O", 0.4428, 0.9453, 0.6274], ["O", 0.1648, 0.664, 0.9144], ["O", 0.9204, 0.4599, 0.7186], ["O", 0.6169, 0.6863, 0.6667], ["O", 0.4961, 0.524, 0.9601], ["O", 0.9414, 0.1189, 0.7915], ["O", 0.1478, 0.1154, 0.8214], ["Ge", 0.9859, 0.8863, 0.6964], ["O", 0.4391, 0.9482, 0.8194], ["Be", 0.1811, 0.548, 0.9393], ["O", 0.591, 0.0648, 0.7122], ["O", 0.1406, 0.1334, 0.9123], ["Be", 0.5204, 0.9758, 0.8895], ["O", 0.4577, 0.3965, 0.7618], ["O", 0.1681, 0.3142, 0.8706], ["Be", 0.0448, 0.9798, 0.8372], ["O", 0.049, 0.6298, 0.7968], ["Ge", 0.846, 0.0178, 0.6467], ["O", 0.2527, 0.5635, 0.8683], ["Be", 0.3498, 0.508, 0.9495], ["O", 0.2972, 0.949, 0.9206], ["O", 0.3969, 0.8476, 0.879], ["O", 0.7826, 0.7115, 0.9599], ["O", 0.0154, 0.7902, 0.9047], ["Ge", 0.1689, 0.4229, 0.8424], ["O", 0.6906, 0.354, 0.7526], ["O", 0.2032, 0.3193, 0.9643], ["O", 0.6835, 0.4035, 0.9621], ["O", 0.4379, 0.8088, 0.6755], ["Be", 0.517, 0.5151, 0.6618], ["Ge", 0.0323, 0.1644, 0.8882], ["O", 0.6622, 0.3939, 0.8704], ["O", 0.1257, 0.9303, 0.6717], ["O", 0.9849, 0.23, 0.9235], ["Ge", 0.1373, 0.8007, 0.9288], ["O", 0.8814, 0.5497, 0.6691], ["O", 0.6098, 0.5304, 0.8359], ["O", 0.5068, 0.8786, 0.7587], ["O", 0.1957, 0.895, 0.7797], ["Be", 0.7532, 0.75, 0.647], ["Ge", 0.9897, 0.68, 0.8286], ["Be", 0.308, 0.4836, 0.8906], ["O", 0.5211, 0.7476, 0.8289], ["O", 0.0116, 0.4807, 0.6309], ["O", 0.7992, 0.6636, 0.63], ["O", 0.2799, 0.9098, 0.7137], ["Ge", 0.4271, 0.0556, 0.7051], ["Ge", 0.5168, 0.2854, 0.7515], ["O", 0.8653, 0.8921, 0.6699], ["Ge", 0.6401, 0.9688, 0.7359], ["Be", 0.6837, 0.4343, 0.8325], ["Be", 0.4197, 0.0556, 0.6424], ["Be", 0.9602, 0.4608, 0.8041], ["Be", 0.6533, 0.1196, 0.6795], ["O", 0.3447, 0.661, 0.6288], ["O", 0.1928, 0.1223, 0.7626], ["O", 0.272, 0.4883, 0.9206], ["Be", 0.4036, 0.8029, 0.6439], ["O", 0.7986, 0.1765, 0.9612], ["O", 0.8055, 0.3235, 0.9156], ["O", 0.0213, 0.0395, 0.6281], ["O", 0.198, 0.2036, 0.6727], ["O", 0.0273, 0.0281, 0.7171], ["O", 0.2144, 0.309, 0.7231], ["Be", 0.8073, 0.8699, 0.9488], ["O", 0.8807, 0.1625, 0.8737], ["O", 0.6953, 0.1221, 0.7973], ["O", 0.3034, 0.6141, 0.9626], ["O", 0.6868, 0.896, 0.9617], ["O", 0.347, 0.4945, 0.674], ["O", 0.9829, 0.8291, 0.8271], ["Be", 0.9137, 0.3068, 0.9432], ["Be", 0.9107, 0.3617, 0.6942], ["Be", 0.5987, 0.2429, 0.859], ["O", 0.2191, 0.6923, 0.7426], ["O", 0.7813, 0.7036, 0.8729], ["O", 0.023, 0.4565, 0.9561], ["Be", 0.8434, 0.406, 0.7468], ["O", 0.9828, 0.0187, 0.9631], ["O", 0.396, 0.5959, 0.7442], ["Ge", 0.7099, 0.3987, 0.6616], ["O", 0.1743, 0.3746, 0.6293], ["Ge", 0.537, 0.1097, 0.8054], ["O", 0.5145, 0.2089, 0.9183], ["O", 0.7074, 0.0088, 0.6693], ["Ge", 0.7568, 0.1659, 0.8953], ["O", 0.6653, 0.313, 0.6293], ["O", 0.1871, 0.3509, 0.7783], ["O", 0.0242, 0.3974, 0.8257], ["O", 0.0994, 0.7743, 0.9637], ["O", 0.4576, 0.4897, 0.6296], ["O", 0.4931, 0.1057, 0.6706], ["O", 0.5854, 0.4311, 0.6746], ["O", 0.1108, 0.699, 0.855], ["O", 0.7305, 0.8687, 0.6264], ["Ge", 0.4097, 0.0804, 0.9433], ["Ge", 0.3203, 0.4261, 0.7527], ["Ge", 0.8463, 0.1911, 0.7776], ["O", 0.6117, 0.1238, 0.8723], ["Ge", 0.2335, 0.7073, 0.8788], ["O", 0.7628, 0.2824, 0.6788], ["Be", 0.3867, 0.7174, 0.7578], ["O", 0.0363, 0.3433, 0.6784], ["O", 0.5818, 0.2587, 0.8271], ["O", 0.6616, 0.8473, 0.7161], ["Be", 0.6672, 0.0223, 0.9496], ["Ge", 0.1648, 0.0704, 0.65], ["O", 0.4414, 0.1388, 0.7769], ["O", 0.656, 0.5113, 0.9167], ["Ge", 0.5957, 0.8183, 0.682], ["O", 0.8455, 0.5064, 0.825], ["Be", 0.2165, 0.7521, 0.7123], ["Be", 0.1485, 0.1408, 0.7318], ["Ge", 0.0884, 0.1745, 0.9442], ["Ge", 0.669, 0.36, 0.9269], ["Ge", 0.904, 0.8474, 0.8925], ["Be", 0.2719, 0.0433, 0.7728], ["O", 0.8314, 0.9048, 0.9167], ["O", 0.3211, 0.4534, 0.8247], ["O", 0.9932, 0.9963, 0.8685], ["O", 0.472, 0.5389, 0.8768], ["Ge", 0.6372, 0.5373, 0.8783], ["O", 0.8915, 0.1838, 0.6305], ["Ge", 0.1997, 0.3498, 0.6865], ["Ge", 0.1992, 0.7445, 0.7764], ["Ge", 0.0497, 0.6324, 0.6518], ["O", 0.4208, 0.195, 0.7215]]}, "structure_after_r2scan": {"lattice_angstrom": [[9.567, 5.524, 0.0], [-9.567, 5.524, 0.0], [0.0, 0.0, 47.478]], "sites_fractional": [["Ga", 0.0034, 0.4988, 0.5909], ["Ga", 0.1617, 0.8226, 0.5915], ["Ga", 0.0045, 0.0021, 0.5888], ["Ga", 0.1706, 0.3376, 0.5914], ["Ga", 0.3363, 0.6636, 0.5902], ["Ga", 0.3351, 0.1618, 0.5903], ["Ga", 0.4991, 0.4991, 0.5926], ["Ga", 0.6741, 0.8344, 0.589], ["Ga", 0.4956, 0.9905, 0.5902], ["Ga", 0.6699, 0.3337, 0.5917], ["Ga", 0.8302, 0.6667, 0.5931], ["Ga", 0.8389, 0.1684, 0.5909], ["N", 0.169, 0.6631, 0.577], ["N", 0.329, 0.9928, 0.5772], ["N", 0.1727, 0.1705, 0.5779], ["N", 0.3351, 0.4986, 0.5764], ["N", 0.5048, 0.831, 0.5771], ["N", 0.5011, 0.331, 0.5786], ["N", 0.6646, 0.6636, 0.5772], ["N", 0.8395, 0.0044, 0.5764], ["N", 0.6667, 0.1619, 0.5789], ["N", 0.8367, 0.5014, 0.5786], ["N", 1.0, 0.8324, 0.578], ["N", 0.0015, 0.3332, 0.5771], ["Ga", 0.167, 0.6661, 0.5362], ["Ga", 0.3322, 0.9986, 0.5362], ["Ga", 0.1681, 0.1683, 0.5363], ["Ga", 0.3339, 0.4999, 0.5362], ["Ga", 0.5005, 0.8327, 0.5361], ["Ga", 0.5003, 0.3338, 0.5369], ["Ga", 0.666, 0.6654, 0.5365], ["Ga", 0.834, 0.001, 0.5356], ["Ga", 0.6668, 0.1661, 0.5369], ["Ga", 0.834, 0.5008, 0.537], ["Ga", 0.9996, 0.8324, 0.5366], ["Ga", 0.0005, 0.3337, 0.5362], ["N", 0.0, 0.5, 0.5228], ["N", 0.1667, 0.8333, 0.5228], ["N", 0.0, 0.0, 0.5228], ["N", 0.1667, 0.3333, 0.5228], ["N", 0.3333, 0.6667, 0.5228], ["N", 0.3333, 0.1667, 0.5228], ["N", 0.5, 0.5, 0.5228], ["N", 0.6667, 0.8333, 0.5228], ["N", 0.5, 0.0, 0.5228], ["N", 0.6667, 0.3333, 0.5228], ["N", 0.8333, 0.6667, 0.5228], ["N", 0.8333, 0.1667, 0.5228], ["Ga", 0.0, 0.5, 0.4816], ["Ga", 0.1667, 0.8333, 0.4816], ["Ga", 0.0, 0.0, 0.4816], ["Ga", 0.1667, 0.3333, 0.4816], ["Ga", 0.3333, 0.6667, 0.4816], ["Ga", 0.3333, 0.1667, 0.4816], ["Ga", 0.5, 0.5, 0.4816], ["Ga", 0.6667, 0.8333, 0.4816], ["Ga", 0.5, 0.0, 0.4816], ["Ga", 0.6667, 0.3333, 0.4816], ["Ga", 0.8333, 0.6667, 0.4816], ["Ga", 0.8333, 0.1667, 0.4816], ["N", 0.1667, 0.6667, 0.4681], ["N", 0.3333, 1.0, 0.4681], ["N", 0.1667, 0.1667, 0.4681], ["N", 0.3333, 0.5, 0.4681], ["N", 0.5, 0.8333, 0.4681], ["N", 0.5, 0.3333, 0.4681], ["N", 0.6667, 0.6667, 0.4681], ["N", 0.8333, 1.0, 0.4681], ["N", 0.6667, 0.1667, 0.4681], ["N", 0.8333, 0.5, 0.4681], ["N", 0.0, 0.8333, 0.4681], ["N", 1.0, 0.3333, 0.4681], ["Ga", 0.1667, 0.6667, 0.4269], ["Ga", 0.3333, 1.0, 0.4269], ["Ga", 0.1667, 0.1667, 0.4269], ["Ga", 0.3333, 0.5, 0.4269], ["Ga", 0.5, 0.8333, 0.4269], ["Ga", 0.5, 0.3333, 0.4269], ["Ga", 0.6667, 0.6667, 0.4269], ["Ga", 0.8333, 1.0, 0.4269], ["Ga", 0.6667, 0.1667, 0.4269], ["Ga", 0.8333, 0.5, 0.4269], ["Ga", 0.0, 0.8333, 0.4269], ["Ga", 1.0, 0.3333, 0.4269], ["N", 0.0, 0.5, 0.4134], ["N", 0.1667, 0.8333, 0.4134], ["N", 0.0, 0.0, 0.4134], ["N", 0.1667, 0.3333, 0.4134], ["N", 0.3333, 0.6667, 0.4134], ["N", 0.3333, 0.1667, 0.4134], ["N", 0.5, 0.5, 0.4134], ["N", 0.6667, 0.8333, 0.4134], ["N", 0.5, 0.0, 0.4134], ["N", 0.6667, 0.3333, 0.4134], ["N", 0.8333, 0.6667, 0.4134], ["N", 0.8333, 0.1667, 0.4134], ["Ga", 0.0, 0.5, 0.3722], ["Ga", 0.1667, 0.8333, 0.3722], ["Ga", 0.0, 0.0, 0.3722], ["Ga", 0.1667, 0.3333, 0.3722], ["Ga", 0.3333, 0.6667, 0.3722], ["Ga", 0.3333, 0.1667, 0.3722], ["Ga", 0.5, 0.5, 0.3722], ["Ga", 0.6667, 0.8333, 0.3722], ["Ga", 0.5, 0.0, 0.3722], ["Ga", 0.6667, 0.3333, 0.3722], ["Ga", 0.8333, 0.6667, 0.3722], ["Ga", 0.8333, 0.1667, 0.3722], ["N", 0.1667, 0.6667, 0.3587], ["N", 0.3333, 1.0, 0.3587], ["N", 0.1667, 0.1667, 0.3587], ["N", 0.3333, 0.5, 0.3587], ["N", 0.5, 0.8333, 0.3587], ["N", 0.5, 0.3333, 0.3587], ["N", 0.6667, 0.6667, 0.3587], ["N", 0.8333, 1.0, 0.3587], ["N", 0.6667, 0.1667, 0.3587], ["N", 0.8333, 0.5, 0.3587], ["N", 0.0, 0.8333, 0.3587], ["N", 1.0, 0.3333, 0.3587], ["H", 0.3333, 1.0, 0.3372], ["H", 0.1667, 0.1667, 0.3372], ["H", 0.3333, 0.5, 0.3372], ["H", 0.5, 0.8333, 0.3372], ["H", 0.6667, 0.6667, 0.3372], ["H", 0.6667, 0.1667, 0.3372], ["H", 0.8333, 0.5, 0.3372], ["H", 0.0, 0.8333, 0.3372], ["H", 1.0, 0.3333, 0.3372], ["Ga", 0.0057, 0.4984, 0.9951], ["Ga", 0.1598, 0.8292, 0.0008], ["Ga", 0.9975, 0.0036, 0.0024], ["Ga", 0.1673, 0.3317, 0.0022], ["Ga", 0.3299, 0.6647, 0.0001], ["Ga", 0.3313, 0.1661, 0.0014], ["Ga", 0.4983, 0.5048, 0.9996], ["Ga", 0.6653, 0.8395, 0.9992], ["Ga", 0.4983, 0.0026, 0.0017], ["Ga", 0.6703, 0.3415, 0.9999], ["Ga", 0.8307, 0.6761, 0.9971], ["Ga", 0.8293, 0.1681, 0.9999], ["N", 0.1631, 0.6635, 0.013], ["N", 0.3287, 0.9961, 0.0138], ["N", 0.1666, 0.1648, 0.0152], ["N", 0.3327, 0.4998, 0.0144], ["N", 0.4965, 0.834, 0.0131], ["N", 0.5, 0.3369, 0.0127], ["N", 0.6641, 0.6711, 0.0134], ["N", 0.8309, 0.0041, 0.0146], ["N", 0.6644, 0.1723, 0.0139], ["N", 0.8413, 0.5096, 0.0108], ["N", 0.996, 0.8352, 0.0134], ["N", 0.9988, 0.3332, 0.0129], ["Ga", 0.1655, 0.665, 0.0541], ["Ga", 0.3324, 0.9989, 0.0549], ["Ga", 0.1666, 0.1663, 0.0556], ["Ga", 0.3339, 0.5002, 0.0549], ["Ga", 0.4998, 0.8329, 0.0544], ["Ga", 0.5005, 0.3345, 0.0543], ["Ga", 0.6667, 0.6675, 0.0542], ["Ga", 0.8325, 0.0006, 0.055], ["Ga", 0.6669, 0.168, 0.0548], ["Ga", 0.8363, 0.5027, 0.0531], ["Ga", 0.9986, 0.8328, 0.0545], ["Ga", 0.9994, 0.3338, 0.0541], ["N", 0.0, 0.5, 0.0682], ["N", 0.1667, 0.8333, 0.0682], ["N", 0.0, 0.0, 0.0682], ["N", 0.1667, 0.3333, 0.0682], ["N", 0.3333, 0.6667, 0.0682], ["N", 0.3333, 0.1667, 0.0682], ["N", 0.5, 0.5, 0.0682], ["N", 0.6667, 0.8333, 0.0682], ["N", 0.5, 0.0, 0.0682], ["N", 0.6667, 0.3333, 0.0682], ["N", 0.8333, 0.6667, 0.0682], ["N", 0.8333, 0.1667, 0.0682], ["Ga", 0.0, 0.5, 0.1094], ["Ga", 0.1667, 0.8333, 0.1094], ["Ga", 0.0, 0.0, 0.1094], ["Ga", 0.1667, 0.3333, 0.1094], ["Ga", 0.3333, 0.6667, 0.1094], ["Ga", 0.3333, 0.1667, 0.1094], ["Ga", 0.5, 0.5, 0.1094], ["Ga", 0.6667, 0.8333, 0.1094], ["Ga", 0.5, 0.0, 0.1094], ["Ga", 0.6667, 0.3333, 0.1094], ["Ga", 0.8333, 0.6667, 0.1094], ["Ga", 0.8333, 0.1667, 0.1094], ["N", 0.1667, 0.6667, 0.1229], ["N", 0.3333, 1.0, 0.1229], ["N", 0.1667, 0.1667, 0.1229], ["N", 0.3333, 0.5, 0.1229], ["N", 0.5, 0.8333, 0.1229], ["N", 0.5, 0.3333, 0.1229], ["N", 0.6667, 0.6667, 0.1229], ["N", 0.8333, 1.0, 0.1229], ["N", 0.6667, 0.1667, 0.1229], ["N", 0.8333, 0.5, 0.1229], ["N", 0.0, 0.8333, 0.1229], ["N", 1.0, 0.3333, 0.1229], ["Ga", 0.1667, 0.6667, 0.1641], ["Ga", 0.3333, 1.0, 0.1641], ["Ga", 0.1667, 0.1667, 0.1641], ["Ga", 0.3333, 0.5, 0.1641], ["Ga", 0.5, 0.8333, 0.1641], ["Ga", 0.5, 0.3333, 0.1641], ["Ga", 0.6667, 0.6667, 0.1641], ["Ga", 0.8333, 1.0, 0.1641], ["Ga", 0.6667, 0.1667, 0.1641], ["Ga", 0.8333, 0.5, 0.1641], ["Ga", 0.0, 0.8333, 0.1641], ["Ga", 1.0, 0.3333, 0.1641], ["N", 0.0, 0.5, 0.1776], ["N", 0.1667, 0.8333, 0.1776], ["N", 0.0, 0.0, 0.1776], ["N", 0.1667, 0.3333, 0.1776], ["N", 0.3333, 0.6667, 0.1776], ["N", 0.3333, 0.1667, 0.1776], ["N", 0.5, 0.5, 0.1776], ["N", 0.6667, 0.8333, 0.1776], ["N", 0.5, 0.0, 0.1776], ["N", 0.6667, 0.3333, 0.1776], ["N", 0.8333, 0.6667, 0.1776], ["N", 0.8333, 0.1667, 0.1776], ["Ga", 0.0, 0.5, 0.2188], ["Ga", 0.1667, 0.8333, 0.2188], ["Ga", 0.0, 0.0, 0.2188], ["Ga", 0.1667, 0.3333, 0.2188], ["Ga", 0.3333, 0.6667, 0.2188], ["Ga", 0.3333, 0.1667, 0.2188], ["Ga", 0.5, 0.5, 0.2188], ["Ga", 0.6667, 0.8333, 0.2188], ["Ga", 0.5, 0.0, 0.2188], ["Ga", 0.6667, 0.3333, 0.2188], ["Ga", 0.8333, 0.6667, 0.2188], ["Ga", 0.8333, 0.1667, 0.2188], ["N", 0.1667, 0.6667, 0.2323], ["N", 0.3333, 1.0, 0.2323], ["N", 0.1667, 0.1667, 0.2323], ["N", 0.3333, 0.5, 0.2323], ["N", 0.5, 0.8333, 0.2323], ["N", 0.5, 0.3333, 0.2323], ["N", 0.6667, 0.6667, 0.2323], ["N", 0.8333, 1.0, 0.2323], ["N", 0.6667, 0.1667, 0.2323], ["N", 0.8333, 0.5, 0.2323], ["N", 0.0, 0.8333, 0.2323], ["N", 1.0, 0.3333, 0.2323], ["H", 0.3333, 1.0, 0.2538], ["H", 0.1667, 0.1667, 0.2538], ["H", 0.3333, 0.5, 0.2538], ["H", 0.5, 0.8333, 0.2538], ["H", 0.6667, 0.6667, 0.2538], ["H", 0.6667, 0.1667, 0.2538], ["H", 0.8333, 0.5, 0.2538], ["H", 0.0, 0.8333, 0.2538], ["H", 1.0, 0.3333, 0.2538], ["O", 0.3151, 0.106, 0.6302], ["Be", 0.9462, 0.5957, 0.702], ["Ge", 0.1218, 0.1715, 0.7906], ["Be", 0.6544, 0.5852, 0.9482], ["O", 0.3327, 0.7141, 0.7907], ["O", 0.3192, 0.1357, 0.9632], ["O", 0.5144, 0.0236, 0.9621], ["O", 0.8078, 0.1227, 0.7438], ["Be", 0.4421, 0.8123, 0.8143], ["Be", 0.0283, 0.3445, 0.6423], ["O", 0.1135, 0.6575, 0.6861], ["O", 0.6404, 0.0176, 0.9153], ["O", 0.9179, 0.3734, 0.7749], ["O", 0.1219, 0.7706, 0.6293], ["Ge", 0.4864, 0.5819, 0.838], ["Be", 0.3266, 0.5085, 0.6395], ["O", 0.9353, 0.7264, 0.7113], ["O", 0.4417, 0.9437, 0.6277], ["O", 0.168, 0.6637, 0.915], ["O", 0.9114, 0.4533, 0.7184], ["O", 0.6195, 0.6841, 0.6671], ["O", 0.5045, 0.5349, 0.9601], ["O", 0.9427, 0.1134, 0.7909], ["O", 0.1484, 0.1113, 0.8217], ["Ge", 0.9861, 0.8856, 0.6968], ["O", 0.4462, 0.9513, 0.8209], ["Be", 0.1848, 0.5491, 0.9402], ["O", 0.5894, 0.0561, 0.713], ["O", 0.1385, 0.1277, 0.9127], ["Be", 0.5234, 0.9738, 0.8898], ["O", 0.4595, 0.3948, 0.7614], ["O", 0.1692, 0.3083, 0.8708], ["Be", 0.0453, 0.9759, 0.8376], ["O", 0.0575, 0.6264, 0.7987], ["Ge", 0.8488, 0.0173, 0.6468], ["O", 0.2546, 0.56, 0.8688], ["Be", 0.3728, 0.5387, 0.9485], ["O", 0.3005, 0.9501, 0.9201], ["O", 0.4027, 0.8418, 0.8795], ["O", 0.7887, 0.7143, 0.9602], ["O", 0.0152, 0.787, 0.9055], ["Ge", 0.1715, 0.4178, 0.8431], ["O", 0.6926, 0.3527, 0.7549], ["O", 0.195, 0.3101, 0.9648], ["O", 0.6854, 0.401, 0.9623], ["O", 0.441, 0.8073, 0.6755], ["Be", 0.5173, 0.5133, 0.6616], ["Ge", 0.0325, 0.1608, 0.8884], ["O", 0.6638, 0.3922, 0.8716], ["O", 0.1319, 0.9337, 0.6732], ["O", 0.9861, 0.2285, 0.9235], ["Ge", 0.1414, 0.8018, 0.9289], ["O", 0.8749, 0.5429, 0.6692], ["O", 0.6138, 0.5297, 0.8364], ["O", 0.5334, 0.8798, 0.7622], ["O", 0.2034, 0.8904, 0.7806], ["Be", 0.7548, 0.749, 0.6469], ["Ge", 0.9946, 0.6777, 0.8293], ["Be", 0.3191, 0.4921, 0.8913], ["O", 0.5221, 0.7448, 0.8287], ["O", 0.0096, 0.479, 0.6309], ["O", 0.8026, 0.6637, 0.6301], ["O", 0.2828, 0.9012, 0.7168], ["Ge", 0.4251, 0.0465, 0.706], ["Ge", 0.5188, 0.2824, 0.7521], ["O", 0.8681, 0.8923, 0.6701], ["Ge", 0.6505, 0.9694, 0.7363], ["Be", 0.6877, 0.4333, 0.8328], ["Be", 0.4191, 0.0539, 0.6429], ["Be", 0.9666, 0.4589, 0.8047], ["Be", 0.6517, 0.1138, 0.6799], ["O", 0.3445, 0.6601, 0.6289], ["O", 0.1953, 0.1172, 0.7627], ["O", 0.2837, 0.4974, 0.9212], ["Be", 0.404, 0.8015, 0.6442], ["O", 0.8023, 0.1767, 0.9614], ["O", 0.8086, 0.3239, 0.9157], ["O", 0.0228, 0.0379, 0.6285], ["O", 0.1928, 0.2017, 0.6733], ["O", 0.0266, 0.0255, 0.7181], ["O", 0.2156, 0.309, 0.7236], ["Be", 0.8137, 0.8736, 0.9493], ["O", 0.8814, 0.1599, 0.8738], ["O", 0.7032, 0.1269, 0.7986], ["O", 0.3107, 0.6251, 0.9626], ["O", 0.6885, 0.8956, 0.9619], ["O", 0.3452, 0.4934, 0.6741], ["O", 0.9855, 0.8254, 0.8279], ["Be", 0.918, 0.3067, 0.9435], ["Be", 0.9063, 0.3573, 0.6943], ["Be", 0.5992, 0.242, 0.8597], ["O", 0.1707, 0.666, 0.7419], ["O", 0.7833, 0.7041, 0.8733], ["O", 0.0276, 0.4566, 0.9565], ["Be", 0.8451, 0.4042, 0.7475], ["O", 0.9793, 0.0114, 0.9632], ["O", 0.3958, 0.5964, 0.7467], ["Ge", 0.7045, 0.3916, 0.6618], ["O", 0.1739, 0.3743, 0.6295], ["Ge", 0.5427, 0.1112, 0.8061], ["O", 0.5168, 0.2106, 0.9185], ["O", 0.7098, 0.0076, 0.6695], ["Ge", 0.7592, 0.1653, 0.8956], ["O", 0.6609, 0.3073, 0.6294], ["O", 0.1892, 0.3456, 0.7789], ["O", 0.0275, 0.3915, 0.8259], ["O", 0.1058, 0.7762, 0.9639], ["O", 0.4573, 0.4898, 0.6297], ["O", 0.4901, 0.0978, 0.6715], ["O", 0.5797, 0.4246, 0.6745], ["O", 0.1129, 0.697, 0.8564], ["O", 0.7322, 0.8675, 0.6266], ["Ge", 0.4123, 0.0809, 0.9432], ["Ge", 0.321, 0.4237, 0.7534], ["Ge", 0.8513, 0.1916, 0.7781], ["O", 0.6127, 0.123, 0.8729], ["Ge", 0.2373, 0.7049, 0.8795], ["O", 0.7583, 0.2762, 0.6789], ["Be", 0.425, 0.7224, 0.7643], ["O", 0.0338, 0.3416, 0.6786], ["O", 0.5838, 0.259, 0.8278], ["O", 0.6656, 0.8455, 0.7161], ["Be", 0.6699, 0.022, 0.9498], ["Ge", 0.166, 0.0701, 0.6507], ["O", 0.4442, 0.1368, 0.7777], ["O", 0.6609, 0.5133, 0.9172], ["Ge", 0.5987, 0.8175, 0.682], ["O", 0.849, 0.5046, 0.8259], ["Be", 0.2003, 0.7421, 0.7133], ["Be", 0.1498, 0.1395, 0.7322], ["Ge", 0.085, 0.1682, 0.9444], ["Ge", 0.6725, 0.3607, 0.927], ["Ge", 0.9064, 0.847, 0.893], ["Be", 0.2752, 0.0379, 0.7731], ["O", 0.8337, 0.9052, 0.9169], ["O", 0.3247, 0.4511, 0.8253], ["O", 0.9949, 0.9936, 0.8687], ["O", 0.4766, 0.5406, 0.8772], ["Ge", 0.6414, 0.5374, 0.8788], ["O", 0.8924, 0.1827, 0.6305], ["Ge", 0.1977, 0.3498, 0.6869], ["Ge", 0.197, 0.7355, 0.7751], ["Ge", 0.0427, 0.6296, 0.6518], ["O", 0.4233, 0.1887, 0.7223]]}, "definitions": "The barrier for holes is the channel's valence edge less the insulator's, and that for electrons is the insulator's conduction edge less the channel's. By our own rule, the glass's valence edge passes over one filled level for every 20 anions, which in oxides usually puts it 0.2 to 0.7 eV under the highest, and with nitrogen can put it further. Its conduction edge passes over up to as many empty levels that are spread over fewer than ten atoms.", "run_times": ["r²SCAN and HSE06 on the channel's crystal (4 atoms): 11 s on 16 vCPUs (Intel Xeon).", "melt, quench and vibrations of the glass with PET-MAD, 6 runs (125 atoms): 2,132 to 2,856 s each on 4 vCPUs (AMD EPYC).", "r²SCAN relaxation of the glass in the DFT code, 6 runs (125 atoms): 240 to 621 s each on 16 vCPUs (Intel Xeon).", "levels of the glass in the DFT code, once with HSE06 and twice with dielectric-dependent PBE0, 6 runs (125 atoms): 459 to 2,367 s each on 16 vCPUs (Intel Xeon).", "melt and quench of the insulator on the channel with PET-MAD, 10 runs (312 atoms): 1,367 to 1,935 s each on 16 vCPUs (AMD EPYC).", "r²SCAN relaxation of the stack in the DFT code, 10 runs (402 atoms): 409 to 1,261 s each on 16 vCPUs (Intel Xeon)."]}